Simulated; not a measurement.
{"formula": "CsLuSe2", "space_group": "R-3m", "property": "band gap", "method": {"name": "HSE06, without phonons or spin–orbit coupling, but for the values that name the coupling", "program": "dft", "known_error": "In our tests on 150 semiconductors to which it gave 1 to 4 eV, HSE06 missed the measured gap by 0.3 eV on average, and was up to about 1 eV too narrow in ionic ones."}, "notes": ["The change that spin–orbit coupling makes to the gap is from HSE06 made self-consistent with it.", "In our tests on 16 gaps under 4 eV, HSE06 with the coupling was 0.2 eV narrower than measured on average, and it can be 1 eV narrower in an ionic crystal.", "Coordinates of k are in the reciprocal axes of the conventional cell."], "structure": {"cell": {"a": 4.127, "c": 24.884}, "sites": [["Cs", "3a", 0, 0, 0], ["Lu", "3b", 0, 0, 0.5], ["Se", "6c", 0, 0, 0.2279]], "relaxed_in": "r²SCAN+rVV10", "starting_structure": "a calculated one from the Alexandria database"}, "values": {"band_gap_eV": 2.57, "gap_type": "indirect", "valence_top_at": "Γ", "conduction_bottom_at": "zone-boundary point k = (0, 0.5, 1)", "least_direct_gap_eV": 3.28, "least_direct_gap_at": "Γ", "band_gap_with_spin_orbit_eV": 2.39, "least_direct_gap_with_spin_orbit_eV": 3.1}, "ground_state": {"method": "r²SCAN+rVV10", "program": "dft", "energy_above_hull_meV_per_atom": 0, "band_gap_eV": 2.06, "magnetic_order": "none"}, "run_times": {"this_property": ["HSE06 single point with band energies (4 atoms, 100 k-points, bands at 1 k-point): 7 s on 16 vCPUs (AMD EPYC).", "r²SCAN+SOC single point with band energies (4 atoms, 50 k-points, with a search for the band edges over many further k-points): 5 s on 16 vCPUs (AMD EPYC).", "HSE06+SOC single point (4 atoms, 100 k-points): 37 s on 16 vCPUs (Intel Xeon).", "r²SCAN single point, 2 runs (4 atoms): 5 s (100 k-points) and 9 s (392 k-points) on 4 vCPUs.", "r²SCAN single point with band energies, 2 runs (4 atoms, 100 k-points): 5 s (bands at 8 k-points) and 7 s (bands at 50 k-points) on 4 vCPUs (AMD EPYC).", "Together these used 15 vCPU-minutes."]}}